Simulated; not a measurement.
{"formula": "C13H16N2O2S", "space_group": "P-1", "property": "refractive index and optical absorption", "method": {"name": "r²SCAN+rVV10 by independent particles, moved to HSE06's gap, without excitons, local fields, phonons or spin–orbit coupling", "program": "dft", "known_error": "In our tests on three crystals of molecules or rare-gas atoms the refractive index was 6 to 9% too high, partly because their relaxed cells are denser than the measured ones."}, "notes": ["Local fields, which are strong in a molecule or a molecular ion, would lower the index most along its bonds, and can halve the birefringence, though they hardly changed a carbonate's.", "The onsets rest on HSE06's gap, which is too narrow in such crystals, and leave out excitons, which lower a real edge and so take back much of that error, or reverse it. In our two tests, that gap lay 0.3 and 0.4 eV above the measured edge of absorption.", "Coordinates of k are in the reciprocal axes of the conventional cell.", "The remaining notes are on the crystal's structure and ground state.", "In a crystal of molecules, the gap in r²SCAN+rVV10 was typically 35 to 45% narrower than by G₀W₀ in our tests."], "structure": {"cell": {"a": 7.401, "b": 9.565, "c": 10.323, "alpha": 64.96, "beta": 77.52, "gamma": 69.23}, "sites": [["C", "2i", 0.0631, 0.1573, 0.3618], ["C", "2i", 0.0726, 0.3266, 0.2784], ["C", "2i", 0.1832, 0.3659, 0.1373], ["C", "2i", 0.1904, 0.5249, 0.0591], ["C", "2i", 0.1908, -0.0005, 0.8702], ["C", "2i", 0.2218, 0.2364, 0.6485], ["C", "2i", 0.2791, 0.2501, 0.0771], ["C", "2i", 0.2916, 0.5643, 0.9267], ["C", "2i", 0.3001, 0.0542, 0.7236], ["C", "2i", 0.3326, 0.3073, 0.5103], ["C", "2i", 0.3736, 0.5751, 0.3423], ["C", "2i", 0.3831, 0.2879, 0.9444], ["C", "2i", 0.3916, 0.4464, 0.8683], ["H", "2i", 0.0139, 0.113, 0.2979], ["H", "2i", 0.0351, 0.8457, 0.5426], ["H", "2i", 0.0378, 0.0232, 0.8599], ["H", "2i", 0.0708, 0.2701, 0.6248], ["H", "2i", 0.1154, 0.6159, 0.1045], ["H", "2i", 0.2078, 0.0759, 0.3929], ["H", "2i", 0.1961, 0.0657, 0.9328], ["H", "2i", 0.2002, 0.5279, 0.5285], ["H", "2i", 0.2155, 0.297, 0.7192], ["H", "2i", 0.2515, 0.8715, 0.9338], ["H", "2i", 0.2734, 0.1268, 0.1342], ["H", "2i", 0.2893, -0.0063, 0.6576], ["H", "2i", 0.2992, 0.6868, 0.8664], ["H", "2i", 0.4548, 0.0219, 0.7347], ["H", "2i", 0.4588, 0.1965, 0.9003], ["H", "2i", 0.4776, 0.6244, 0.6927], ["O", "2i", 0.0097, 0.5676, 0.6725], ["O", "2i", 0.4402, 0.2279, 0.4409], ["N", "2i", 0.2994, 0.4722, 0.4658], ["N", "2i", 0.4925, 0.502, 0.736], ["S", "2i", 0.2926, 0.7729, 0.3084]], "relaxed_in": "r²SCAN+rVV10", "starting_structure": "a measured one from the Crystallography Open Database"}, "values": {"refractive_index_at_long_wavelengths": 1.82, "electronic_permittivity": 3.31, "refractive_index_at_589_nm": 1.9, "refractive_index_at_589_nm_by_polarisation": {"at 29° from a": 1.57, "at 25° from b": 1.93, "at 39° from c": 2.15}, "birefringence_at_long_wavelengths": 0.461, "birefringence_at_589_nm": 0.577, "abbe_number": 12, "onset_of_direct_absorption_at_1_per_μm_eV": 3.46, "onset_above_band_gap_eV": 0.22, "onset_of_direct_absorption_at_10_per_μm_eV": 3.6, "direct_absorption_at_589_nm_per_μm": 0, "efficiency_of_an_ideal_solar_cell_0.5_μm_thick_by_direct_absorption_percent": 1.4}, "ground_state": {"method": "r²SCAN+rVV10", "program": "dft", "energy_above_hull_meV_per_atom": 148, "magnetic_order": "none"}, "notes_on_the_results": {"notes": ["Every transition is moved up by 0.86 eV, which makes the least direct gap 3.36 eV, as in HSE06. The band gap in HSE06 is 3.24 eV, and without phonons nothing is absorbed between the two.", "The transition across r²SCAN+rVV10's least direct gap, at a point near k = (0.05, 0.5, 0.3), is forbidden or nearly so: its Kane energy 2|p|²/m is under 0.01 eV. The first transition at that point whose mean Kane energy is 1 eV or more lies 0.74 eV higher.", "Some polarisation reaches 1 per μm at 3.42 eV, and at 3.75 eV all of them do, a spread of 0.33 eV. The first polarisation lies at 43° from a and the last at 36° from a, 77° apart.", "Up to 10 eV, the mean ε₂, smoothed by 0.1 eV, has 5 peaks, of which the lowest in energy and the most prominent are 4.4 at 3.8 eV, 2.8 at 4.5 eV, 1.9 at 6.3 eV and 1.6 at 8.2 eV."]}, "run_times": {"this_property": ["HSE06 single point with band energies (68 atoms, 18 k-points, bands at 7 k-points): 51 s on 32 vCPUs (Intel Xeon).", "r²SCAN+rVV10 single point with independent-particle optics (68 atoms, 36 k-points, 252 bands, k·p interpolation between the k-points): 77 s on 16 vCPUs (Intel Xeon).", "r²SCAN+rVV10 single point with independent-particle optics (68 atoms, 36 k-points, 1 k-point for the optics, 93 empty bands): 43 s on 16 vCPUs (Intel Xeon).", "Together these used 59 vCPU-minutes."]}}